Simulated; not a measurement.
{"formula": "BPO4", "space_group": "I-4", "property": "the electronic and static permittivities, Born charges and optical vibrations at Γ", "method": {"name": "the dielectric response, starting from the crystal as relaxed in PBE", "program": "our DFT code", "run_in": "PBE", "as_run": ["Our DFT code calculated the response to a field and the vibrations at Γ by perturbation theory in PBE, for the relaxed crystal."], "by_quantity": ["birefringence: PBE, of the electrons alone, at long wavelengths; in size", "refractive index: PBE, of the electrons alone, at long wavelengths"], "in_general": "Perturbation theory gives the electronic permittivity and, except in most magnets, the Born charges. Where it can't take the ground state's functional, another stands in. Harmonic vibrations give the ions' part. Against measurements, r²SCAN's electronic permittivity was typically 5% off (HSE06's 2%), at worst 31% high or 66% low, and the top frequency 3%. Across 120 crystals, r²SCAN's static permittivity was typically 4% off below 20, and 21% above. Our DFT code gives the electrons' response and force constants. A repeat uses VASP. Our own scripts take slopes where runs give only forces or Berry phases, impose symmetry and sum rules, find the modes, and apply Gonze and Lee's formulas."}, "notes": ["Our DFT code calculated the response to a field and the vibrations at Γ by perturbation theory in PBE, for the relaxed crystal."], "values": {"electronic_permittivity": 2.61, "static_permittivity": 5.0, "refractive_index": 1.614, "birefringence": 0.006, "lowest_optical_vibration_at_Γ_in_cm⁻¹": 219, "highest_vibration_at_Γ_without_the_longitudinal_shift_in_cm⁻¹": 1087, "highest_vibration_at_Γ_with_the_longitudinal_shift_in_cm⁻¹": 1225}, "structure": {"cell": {"a": 4.435, "c": 6.708}, "sites": [["B", "2a", 0, 0, 0], ["P", "2c", 0, 0.5, 0.25], ["O", "8g", 0.1327, 0.2411, 0.1231]], "relaxed_in": "PBE", "starting_structure": "a measured one from the Crystallography Open Database"}, "notes_on_the_results": {"notes": ["Electronic permittivity ε∞, with the ions held: 2.60 in the plane of a and b and 2.62 along c, with a mean of 2.61. Well below the gap and above the vibrations, the mean gives a refractive index of 1.614, and the birefringence is 0.006, with the higher index for a field along c.", "Born charges in e, as means over directions: B +2.80, P +3.74, O −1.64 (principal values −2.92, −1.05 and −0.94).", "Static permittivity, with the ions free and the cell held: 4.84 in the plane of a and b and 5.29 along c, with a mean of 4.99. Of the 2.39 that the ions add to the mean, 0.49 comes from the vibration at 888 cm⁻¹ (kinetic energy 76% B and 17% O), 0.48 from that at 588 cm⁻¹ (57% O, 29% P and 14% B) and 0.44 from that at 1027 cm⁻¹ (68% O and 32% P). The lowest vibration that adds 0.1 or more is at 508 cm⁻¹ (69% O and 28% P), and adds 0.38. The polar vibrations' mean frequency, weighted by what each adds and taken over inverse squares, is 709 cm⁻¹. That leaves out those under 508 cm⁻¹, which together add only 0.08.", "Optical vibrations at Γ, without the longitudinal shift, in cm⁻¹: 219* (×2), 433, 445, 508*, 567*, 588* (×2), 878*, 888* (×2), 1008*, 1027* (×2), 1087. Those marked * are infrared-active. The lowest one's kinetic energy is 99% O, and the highest one's 100% O. With the field that a long polar wave brings, the highest frequency in any direction is 1225 cm⁻¹, and that vibration's kinetic energy is 57% O, 24% P and 19% B."]}, "run_times": {"this_calculation": ["Our DFT code, PBE DFPT Γ-point phonons, permittivity and Born charges with their ground state (6 atoms, 5×5×5 k-mesh): 17 s on 4 vCPUs (AMD EPYC)."]}}